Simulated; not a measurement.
{"formula": "BiSc(BO3)2", "space_group": "R-3", "property": "spin–orbit splittings at the band edges", "method": {"name": "r²SCAN with spin–orbit coupling", "program": "dft", "known_error": "In our tests on 11 semiconductors with no atom heavier than tellurium, r²SCAN's split-off energies were typically 5% under the measured ones (in Carrier and Wei, arXiv:cond-mat/0403409), while its gaps are usually too narrow, and its spin splittings have had only one test against measurement (Sakano et al., arXiv:1205.3005)."}, "notes": ["The bands, and so the gap, were made self-consistent with spin–orbit coupling, with no atom moved.", "The crystal has an inversion, which with time reversal keeps every level twofold, so no band's spins are split.", "Coordinates of k are in the reciprocal axes of the conventional cell.", "The remaining notes are on the crystal's structure and ground state.", "With spin–orbit coupling a gap in r²SCAN is usually too narrow, so it needn't be nearer the real one than the gap without."], "values": {"r²SCAN_gap_without_the_coupling_eV": 4.19, "r²SCAN_gap_with_the_coupling_eV": 3.4, "valence_top_at": "near k = (0.17, 0.15, 0.58)", "conduction_bottom_at": "zone-boundary point k = (0.5, 0, 0.5)", "valence_spin_splitting_meV": 0, "valence_spin_splitting_coefficient_α_eV_Å": 0, "conduction_spin_splitting_meV": 0, "conduction_spin_splitting_coefficient_α_eV_Å": 0}, "structure": {"cell": {"a": 4.949, "c": 16.133}, "sites": [["Bi", "3a", 0, 0, 0], ["Sc", "3b", 0, 0, 0.5], ["B", "6c", 0, 0, 0.2438], ["O", "18f", 0.0341, 0.2937, 0.2448]], "relaxed_in": "r²SCAN", "starting_structure": "a calculated one, made by putting other elements into a structure from the Materials Project or the Crystallography Open Database and relaxing it with the learned potential PET-OMat"}, "ground_state": {"method": "r²SCAN", "program": "dft", "energy_above_hull_meV_per_atom": 0, "magnetic_order": "none"}, "notes_on_the_results": {"notes": ["Without the coupling, the conduction edge at the zone-boundary point k = (0.5, 0, 0.5) has three levels within 681 meV. With it, the second pair of levels there lies 1.27 eV higher than the first, and the third 1.52 eV higher. The closest fit to one threefold level has a split-off energy of 1.30 eV. That doesn't count as a value, since levels so far apart may be unrelated, and fit by chance.", "Without the coupling, the valence edge isn't a threefold level that lies clear of the other bands, so it gets no split-off energy.", "The remaining notes are on the crystal's structure and ground state.", "Without spin–orbit coupling, a wide gap in r²SCAN of an oxide of Bi is typically within about 10% of the measured edge of absorption."]}, "run_times": {"this_property": ["r²SCAN+SOC single point with band energies (10 atoms, 98 k-points, with a search for the band edges over many further k-points): 8 s on 16 vCPUs (AMD EPYC)."]}}